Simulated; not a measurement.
{"formula": "Y2TiVO6", "space_group": "P2_1/c", "property": "effective masses", "method": {"name": "r²SCAN+U without spin–orbit coupling or phonons, as the bare bands' conductivity masses, averaged over each edge's carriers at 300 K", "program": "The DFT code and BoltzTraP2 26.3.1"}, "notes": ["A carrier's mass is the harmonic mean over directions.", "The distance to the next band is the least at one k-point, among the states within 0.1 eV of the edge.", "The moments are held in their order, which a real crystal may have lost at 300 K. Another order, even of nearly the same energy, can halve or double a heavy mass.", "These masses can depend strongly on the U, and with the same U two codes differed by a quarter in one of our tests. Real carriers in such a crystal may hop as small polarons, which are left out.", "Coordinates of k are in the reciprocal axes of the conventional cell.", "The remaining notes are on the crystal's structure and ground state.", "In our tests on oxides, the gap in r²SCAN with a U missed measured ones by 0.5 eV on average, and was about as often too wide as too narrow.", "r²SCAN+U can choose the wrong magnetic order, or give one to a crystal that really has none."], "caution": "Some of these results are doubtful; see the notes after them.", "structure": {"cell": {"a": 5.305, "b": 5.648, "c": 9.263, "beta": 124.21}, "sites": [["Y", "4e", 0.2714, 0.0692, 0.7518], ["Ti", "2a", 0, 0, 0], ["V", "2d", 0.5, 0, 0.5], ["O", "4e", 0.1234, 0.0469, 0.242], ["O", "4e", 0.2444, 0.7062, 0.0635], ["O", "4e", 0.3565, 0.1858, 0.0556]], "relaxed_in": "r²SCAN+U (U = 1.4 eV on Ti and 1 eV on V)", "starting_structure": "a calculated one from the Alexandria database"}, "values": {"electron_mass_mₑ": 2.0, "electron_masses_by_direction_mₑ": {"along b": 1.3, "along a": 1.5, "normal to the ab plane": 8.1}, "electron_density_of_states_mass_mₑ": 2.1, "effective_density_of_conduction_states_at_300_K_per_cm3": 7.8e+19, "conduction_bottom_at": "zone-boundary point k = (0.5, 0, 0)", "distance_to_the_next_conduction_band_of_its_spin_eV": 0.18, "hole_mass_mₑ": 5.7, "hole_masses_by_direction_mₑ": {"along b": 3.2, "at 3° from c": 8.8, "at 3° from the normal to the bc plane": 9.3}, "hole_density_of_states_mass_mₑ": 9.6, "effective_density_of_valence_states_at_300_K_per_cm3": 7.4e+20, "valence_top_at": "zone-boundary point k = (0.5, 0, 0)", "distance_to_the_next_valence_band_of_its_spin_eV": 0.01}, "ground_state": {"method": "r²SCAN+U", "program": "dft", "energy_above_hull_meV_per_atom": 0, "magnetic_order": "antiferromagnetic"}, "notes_on_the_results": {"notes": ["The gap of these bands, 0.94 eV, is well under HSE06's, 1.72, but HSE06 can overstate the gaps of such compounds, so either may be the nearer.", "The remaining notes are on the crystal's structure and ground state.", "The lowest calculated mixture of competing phases rests on the fitted energy of V, with which that metal's compounds are usually off by 0.1 eV for each of its atoms, and seldom by over 0.3. Alloys and other metal-rich compounds of V are left out in r²SCAN+U, and one of them might lower the mixture."], "on_the_method": {"known_error": "We have no test on magnets or on bands as narrow as its holes', whose masses depend strongly on the functional and the U, and whose real carriers often hop as small polarons."}}, "run_times": {"this_property": ["r²SCAN+U single point with band energies, 5 runs (20 atoms, 168 k-points, spin-polarised): from 46 s (bands at 266 k-points) to 63 s (bands at 320 k-points) on 16 vCPUs (AMD EPYC), summing to 4.5 min.", "BoltzTraP2, band interpolation and Boltzmann transport (20 atoms, 16 bands, 636 irreducible k-points): 14 s on 4 vCPUs (Intel Xeon).", "Together these used 73 vCPU-minutes."]}}